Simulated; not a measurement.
{"property": "binding energies and charge levels of a defect pair", "host": "zinc-blende GaAs", "formula": "GaAs", "space_group": "F-43m", "defect": "B on a site of Ga next to In on a site of Ga", "symbol": "B_Ga–In_Ga", "method": "The defects' values and the gaps are calculated by DFT, and not measured. The main ones are the hybrid HSE06's, with r²SCAN's beside them where those were obtained. The program is the DFT code, a plane-wave PAW code, at 420 eV, with one mean-value k-point in each supercell. In every functional the cell is held at r²SCAN's lattice, and the host's sites and the distances between them are r²SCAN's. At each charge r²SCAN relaxed many starts in the small cell (sites, bonds made or broken, spins and random moves), and the best of those in the main cell. HSE06 then relaxed the best few at the charges that might be stable, with further starts where a carrier might settle on one atom. In the main cell the lowest states' energies add r²SCAN's change from that k-point to a 2×2×2 mesh. Charged cells have Kumagai and Oba's correction (Phys. Rev. B 89, 195205), by our own code, with the static permittivity. Band edges are the perfect crystal's in the same functional, a hybrid's from a coarse mesh plus r²SCAN's change to a fine one, and they aren't shifted to the measured gap. As a check of the size, r²SCAN's lowest structures were relaxed again in the large cell. There is no spin–orbit coupling, dispersion term or vibrational energy. Each run's spin is collinear and fixed. Open shells with no net spin were tried only on dangling bonds in a covalent crystal, or where some moments had turned over by themselves. Holes on separate anions were mostly tried only with parallel spins, so their net spin is undecided.", "known_error": "Against 60 measured levels of pairs, most of them in Si and none a deep one in an oxide, this method's HSE06 missed by 0.09 eV on average and by at most 0.42, so close levels or spins may be in the wrong order, and 14 of the 60 came out metastable or at or beyond a band's edge. Against 18 measured binding energies HSE06 missed by 0.21 eV on average and by at most 0.74, nearly always binding too strongly. Other functionals' values weren't checked against measurements. Levels in wide-gap oxides and nitrides are probably less sure, since they move with the share of exact exchange. The large cell moved about 95% of r²SCAN's levels and bindings by 0.09 eV or less, though it tends to move a layered host's further. Searching 61 defects again, with three times the random moves, found a lower state in HSE06 for 5 of them, by 0.2 to 0.5 eV, and at 7 of 183 stable charges.", "definitions": "The two parts are nearest neighbours of their kinds of site, and an interstitial lies beside its partner or on an atom beside it. A binding energy is the separate parts' energy less the pair's, so it's positive where they attract. At a fixed charge the parts share it in the cheapest way that their counted states allow, which may leave a hole (h⁺) or an electron (e⁻) to the crystal. At a given Fermi level each has its own stable charge, and electrons come and go at that level. A neutral defect is the lowest of its neutral state and its charged ones with their carriers given to the crystal, at the band's edge or self-trapped. Each charge has the lowest sites, shape and spin that were found for it, so a level may join states on unlike sites. Levels are thermodynamic. Stable charges, structures and unlabelled values are HSE06's. A level at or just beyond an edge is of a localised state, and may lie inside the real gap, above all where HSE06's is too narrow. Another functional's values are for the same charges, from its own valence band, and may lie outside its own gap. They're left out where no such state was obtained in it, or its lowest isn't counted. A state isn't counted if a carrier has over 30% of its weight spread on the far half of the atoms, so shallow, hydrogen-like levels are missing, and such a donor or acceptor shows as charged across the gap. Nor is one in which the host breaks down at an extreme charge, by joining its anions with more holes than the parts bring or by further atoms leaving their sites, though most that have a milder charge's shape do count, as do most pairs with v_O at +2. Such states weren't searched in full. A state's energy is its cell's less the perfect cell's, with its electrons exchanged at the valence band's top and no reservoir for its atoms. Its nearest atoms are in Å from its middle. An atom's moment is the spin in its share of the cell, which can be a neighbour's dangling bond's. A small v is a vacancy.", "notes_with_values_in_HSE06_unless_they_name_another_method": [], "band_gap_eV": {"HSE06": 1.35, "r2SCAN": 0.96}, "binding_energies": {"at_fixed_charge": [{"reaction": "B_Ga(0) + In_Ga(0) → B_Ga–In_Ga(0)", "binding_eV": {"HSE06": 0.05, "r2SCAN": 0.05, "r2SCAN_in_the_large_cell": 0.04}}], "by_fermi_level_in_HSE06": [{"fermi_level": "the valence band's top", "reaction": "B_Ga(0) + In_Ga(0) → B_Ga–In_Ga(0)", "binding_eV": {"HSE06": 0.05}}, {"fermi_level": "mid-gap", "reaction": "B_Ga(0) + In_Ga(0) → B_Ga–In_Ga(0)", "binding_eV": {"HSE06": 0.05}}, {"fermi_level": "the conduction band's bottom", "reaction": "B_Ga(0) + In_Ga(0) → B_Ga–In_Ga(0)", "binding_eV": {"HSE06": 0.05}}], "between_neutral_defects_in_HSE06": {"binding_eV": {"HSE06": 0.05}, "with_their_carriers_in_the_crystal": []}, "further_apart_in_r2SCAN": {"charge": 0, "about": "Some pairings beyond nearest neighbours, on the nearest pair's kinds of site, each relaxed once at its spin, with no search. A negative energy means that it's bound more strongly.", "pairings": [{"sites_apart_Å": 5.67, "energy_above_the_nearest_pair_eV": {"r2SCAN": 0.05}}]}}, "stable_charges_in_HSE06": [0], "charge_transition_levels": [], "parts_alone": {"B_Ga": {"stable_charges_in_HSE06": [0], "charge_transition_levels": []}, "In_Ga": {"stable_charges_in_HSE06": [0], "charge_transition_levels": []}}, "states": [{"method": "HSE06, with r²SCAN's change to the finer mesh in its energy", "charge": 0, "stable_for_fermi_levels_eV": [0.0, 1.35], "net_spin_μB": 0, "structure": "One In lies on a 4-fold site of Ga, with 4 As at 2.59 to 2.62 Å. One B lies on a 4-fold site of Ga, with 4 As at 2.14 to 2.16 Å. Those two atoms are 3.98 Å apart.", "energy_eV": {"HSE06": 1811.15}, "of_which_Kumagai_Oba_correction_eV": 0, "nearest_atoms": ["In -1.41 1.41 0.00", "B 1.41 -1.41 0.00", "As 0.20 -0.20 -1.30", "As 2.65 -2.65 -1.24", "As 0.13 -2.63 1.25", "As 2.63 -0.13 1.25", "As -2.95 -0.03 1.49", "As 0.03 2.95 1.49", "As -2.92 2.92 -1.48"]}], "search": {"charges_tried": [-2, -1, 0, 1, 2], "r2SCAN_relaxations_in_the_small_cell": 278, "r2SCAN_relaxations_in_the_main_cell": 11, "HSE06_relaxations": 1}, "host_crystal": {"lattice": "relaxed in r²SCAN", "primitive_cell_Å": ["2.8335 -2.8335 0.0000", "-2.8335 0.0000 -2.8333", "2.8335 2.8335 0.0000"], "atoms_Å": ["Ga 0.0000 0.0000 0.0000", "As 1.4167 -1.4167 -1.4167"], "static_permittivity_in_r2SCAN_xx_yy_zz": [13.6, 13.6, 13.6], "supercells": {"small": {"atoms": 64, "nearest_image_Å": 11.3}, "main": {"atoms": 216, "nearest_image_Å": 17.0, "matrix": [[3, 6, 3], [3, 0, 3], [3, 0, -3]], "k_point": [0.23, -0.23, -0.25]}, "large": {"atoms": 440, "nearest_image_Å": 23.7}}}, "run_times": ["search of many r²SCAN relaxations, four at a time, in the small cell, 7 runs (64 atoms): 1,163 to 2,303 s each on 16 vCPUs (AMD EPYC).", "r²SCAN relaxation, in the main cell: 72 s on 32 vCPUs (AMD EPYC).", "r²SCAN relaxation, in the main cell, 12 runs: 6 to 19 s each on one H100.", "HSE06 band edges, in the primitive cell (2 atoms): 15 s on 32 vCPUs (AMD EPYC).", "r²SCAN band edges, in the primitive cell, 2 runs (2 atoms): 6 to 25 s each on 32 vCPUs (AMD EPYC).", "HSE06 relaxation, in the main cell, 2 runs: 16 to 20 s each on one H100.", "r²SCAN single point, in the main cell on 2×2×2 k-points: 273 s on 32 vCPUs (AMD EPYC).", "r²SCAN single point, in the main cell on 2×2×2 k-points, 6 runs: 11 to 12 s each on one H100.", "r²SCAN single point, in the main cell: 5 s on one H100.", "r²SCAN relaxation, in the large cell, 2 runs: 14 to 18 s each on one H100."]}